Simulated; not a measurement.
{"formula": "Sr3SmRhO6", "space_group": "R-3c", "property": "effective masses", "method": {"name": "r²SCAN without spin–orbit coupling or phonons, as the bare bands' conductivity masses, averaged over each edge's carriers at 300 K", "program": "Our DFT code and BoltzTraP2 26.3.1"}, "notes": ["A carrier's mass is the harmonic mean over directions.", "The distance to the next band is the least at one k-point, among the states within 0.1 eV of the edge.", "Real 4f levels, which are left out, can lie within the gap, and then take the place of a band edge.", "Coordinates of k are in the reciprocal axes of the conventional cell.", "The remaining notes are on the crystal's structure and ground state.", "Sm is calculated as trivalent, with its 4f electrons held in the core, so their moment and levels are left out. Its PAW file is pslibrary's, regenerated with an added f projector that was set by agreement with VASP.", "Sm's empty 4f level may really lie below the conduction band, and narrow the gap.", "The gap in r²SCAN is usually too narrow, unless a real 4f level lies inside it."], "caution": "Some of these results are doubtful; see the notes after them.", "values": {"electron_mass_mₑ": 4.1, "electron_masses_by_direction_mₑ": {"in the ab plane": 5.2, "along c": 2.9}, "electron_density_of_states_mass_mₑ": 12, "effective_density_of_conduction_states_at_300_K_per_cm3": 1e+21, "conduction_bottom_at": "near k = (0.57, 0, 0.25)", "distance_to_the_next_conduction_band_eV": 0.0, "hole_mass_mₑ": 4.3, "hole_masses_by_direction_mₑ": {"in the ab plane": 4.4, "along c": 4.1}, "hole_density_of_states_mass_mₑ": 8.0, "effective_density_of_valence_states_at_300_K_per_cm3": 5.7e+20, "valence_top_at": "zone-boundary point k = (0.5, 0.5, 0)", "distance_to_the_next_valence_band_eV": 0.0}, "structure": {"cell": {"a": 9.808, "c": 11.466}, "sites": [["Sr", "18e", 0.3698, 0, 0.25], ["Sm", "6a", 0, 0, 0.25], ["Rh", "6b", 0, 0, 0], ["O", "36f", 0.0235, 0.1816, 0.3908]], "relaxed_in": "r²SCAN", "starting_structure": "a calculated one from the Materials Project"}, "ground_state": {"method": "r²SCAN", "program": "our DFT code", "energy_above_hull_meV_per_atom": 0, "magnetic_order_without_4f_moments": "none"}, "notes_on_the_results": {"on_the_method": {"known_error": "We have no test on bands as narrow as its electrons' and holes', whose masses depend strongly on the functional, and whose real carriers often hop as small polarons."}}, "run_times": {"this_property": ["Our DFT code, r²SCAN single point with band energies, 5 runs (22 atoms, 32 k-points): from 11 s (bands at 28 k-points) to 37 s (bands at 320 k-points) on 16 vCPUs (AMD EPYC), summing to 2.2 min.", "Our DFT code, r²SCAN single point with band energies, 2 runs (22 atoms, 32 k-points): 14 s (bands at 14 k-points) and 14 s (bands at 1 k-point) on 4 vCPUs (AMD EPYC).", "BoltzTraP2, band interpolation and Boltzmann transport (22 atoms, 10 bands, 443 irreducible k-points): 17 s on 4 vCPUs (AMD EPYC).", "Together these used 38 vCPU-minutes."]}}